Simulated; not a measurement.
{"formula": "La3Co2Sn7", "space_group": "Cmmm", "property": "electric field gradients and quadrupole couplings", "method": {"name": "r²SCAN", "program": "dft", "known_error": "In our tests on 74 crystals, none a known magnet or with a U, 83 quadrupole couplings lay typically 10% from the measured ones, but small ones can be far off, and in four salts with nearly degenerate d orbitals Fe's Mössbauer splittings were mostly 1.6 to 3 times too large."}, "notes": ["The gradients are for atoms at rest. Vzz is the tensor's principal value of largest size. A coupling is the size of eQVzz/h, for the isotope's tabulated quadrupole moment Q (Stone, IAEA, INDC(NDS)-0833, 2021). A site's number counts its element's sites in the structure's order.", "Spin–orbit coupling is left out, which can move the gradients at and beside Sn. In our tests it moved some heavy elements' by next to nothing, and Bi's in Bi₂Se₃ by over half.", "The gradients are those of the magnetic state, whose order, uneven filling of the orbitals or slight distortion can give a site a gradient or an asymmetry that the structure's symmetry forbids. Where it makes a site's atoms differ, the largest is given. An NQR line leaves out the hyperfine field of that order, which would split it.", "The remaining notes are on the crystal's structure and ground state.", "r²SCAN puts the magnetic metals Cr, Fe and Co too low in energy beside many of their compounds, so one that has been made can seem unstable, most of all where that element is among its competing phases."], "caution": "The crystal's structure or ground state is in some doubt; see the notes after the results.", "values": {"sites": {"La1": {"Vzz_1e21_V_per_m2": -2.68, "asymmetry": 0.19, "isotope": "139La", "quadrupole_coupling_size_MHz": 13.3, "highest_NQR_line_MHz": 2.84}, "La2": {"Vzz_1e21_V_per_m2": -1.48, "asymmetry": 0.45, "isotope": "139La", "quadrupole_coupling_size_MHz": 7.38, "highest_NQR_line_MHz": 1.55}, "Co": {"Vzz_1e21_V_per_m2": -3.01, "asymmetry": 0.01, "Vzz_axis": "along b (towards a neighbouring Sn)", "isotope": "59Co", "quadrupole_coupling_size_MHz": 30.6, "highest_NQR_line_MHz": 6.55}, "Sn1": {"Vzz_1e21_V_per_m2": 16.7, "asymmetry": 0.06}, "Sn2": {"Vzz_1e21_V_per_m2": 12.8, "asymmetry": 0.37}, "Sn3": {"Vzz_1e21_V_per_m2": 24.2, "asymmetry": 0.32}, "Sn4": {"Vzz_1e21_V_per_m2": 22.7, "asymmetry": 0.25}}}, "structure": {"cell": {"a": 4.62, "b": 27.691, "c": 4.639}, "sites": [["La", "2a", 0, 0, 0], ["La", "4j", 0, 0.3152, 0.5], ["Co", "4i", 0, 0.1271, 0], ["Sn", "2c", 0.5, 0, 0.5], ["Sn", "4i", 0, 0.2174, 0], ["Sn", "4i", 0, 0.4094, 0], ["Sn", "4j", 0, 0.0907, 0.5]], "relaxed_in": "r²SCAN", "starting_structure": "a measured one from the Crystallography Open Database"}, "ground_state": {"method": "r²SCAN", "program": "dft", "energy_above_hull_meV_per_atom": 4, "magnetic_order": "ferromagnetic"}, "notes_on_the_results": {"notes": ["By Löwdin's projections, Co's d orbitals hold 8.05 electrons, and dxy + dx²−y² − (dxz + dyz)/2 − dz² is −0.13, with z along the axis of Vzz. These counts move charge from anions to cations, so they compare only between sites with like neighbours, and to about 0.03 electron. A positive imbalance makes Vzz more positive, but uneven p orbitals, which aren't counted, often outweigh it.", "At La1, La2, Sn1, Sn2, Sn3 and Sn4, a coarser mesh of k-points may change the gradient by up to a quarter, or by 0.04 × 10²¹ V/m² where it is small.", "The remaining notes are on the crystal's structure and ground state.", "DFT often gives a metal weak moments that the real one lacks, so this one's may not be real."]}, "run_times": {"this_property": ["r²SCAN single point with electric field gradients, 2 runs (12 atoms, spin-polarised): 46 s (432 k-points) and 86 s (630 k-points) on 16 vCPUs (AMD EPYC).", "r²SCAN single point (12 atoms, 480 k-points, spin-polarised): 89 s on 16 vCPUs (AMD EPYC).", "Together these used 59 vCPU-minutes."]}}